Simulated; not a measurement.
{"formula": "SrCaAgIn", "space_group": "F-43m", "property": "plasma frequency and Fermi velocity", "method": {"name": "r²SCAN", "program": "The DFT code and BoltzTraP2 26.3.1", "known_error": "In our tests on 28 metals, its plasma frequencies missed the measured ones by 13% in the median and were mostly too high, most of all in the magnets Fe and FeSn, at 1.7 and 2.6 times the measured."}, "notes": ["BoltzTraP2 interpolated the bands from 72 irreducible k-points. The sums over the Fermi surface are at 300 K, without spin–orbit coupling. The plasma frequency is Drude's, unscreened. All electrons are taken to have one mean free path λ, which isn't calculated. Correlations that make electrons heavier are left out."], "values": {"plasma_frequency_eV": 4.92, "rms_fermi_velocity_1e5_m_per_s": 6.32, "resistivity_times_mean_free_path_1e-16_ohm_m2": 13.5}, "structure": {"cell": {"a": 7.769}, "sites": [["Sr", "4a", 0, 0, 0], ["Ca", "4b", 0.5, 0.5, 0.5], ["Ag", "4c", 0.25, 0.25, 0.25], ["In", "4d", 0.75, 0.75, 0.75]], "relaxed_in": "r²SCAN", "starting_structure": "a calculated one from the Alexandria database"}, "ground_state": {"method": "r²SCAN", "program": "dft", "energy_above_hull_meV_per_atom": 65, "magnetic_order": "none"}, "notes_on_the_results": {"notes": ["On their own k-mesh, these sums have 0.68 states per eV and atom at the Fermi level."]}, "run_times": {"this_property": ["r²SCAN single point with band energies, 3 runs (4 atoms, 7×7×7 k-mesh): from 15 s (bands at 35 k-points) to 35 s (bands at 320 k-points) on 4 vCPUs (AMD EPYC), summing to 70 s.", "BoltzTraP2, band interpolation and Boltzmann transport, 2 runs (4 atoms, 3 bands): 11 s (72 irreducible k-points) and 12 s (35 irreducible k-points) on 4 vCPUs (AMD EPYC).", "Together these used 6.2 vCPU-minutes."]}}